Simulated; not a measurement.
{"formula": "Y2ScSn2", "space_group": "P4/mbm", "property": "electric field gradients and quadrupole couplings", "method": {"name": "r²SCAN", "program": "dft", "known_error": "In our tests on 74 crystals, none a known magnet or with a U, 83 quadrupole couplings lay typically 10% from the measured ones, but small ones can be far off, and in four salts with nearly degenerate d orbitals Fe's Mössbauer splittings were mostly 1.6 to 3 times too large."}, "notes": ["The gradients are for atoms at rest. Vzz is the tensor's principal value of largest size. A coupling is the size of eQVzz/h, for the isotope's tabulated quadrupole moment Q (Stone, IAEA, INDC(NDS)-0833, 2021).", "Spin–orbit coupling is left out, which can move the gradients at and beside Sn. In our tests it moved some heavy elements' by next to nothing, and Bi's in Bi₂Se₃ by over half.", "The gradients are those of the magnetic state, whose order, uneven filling of the orbitals or slight distortion can give a site a gradient or an asymmetry that the structure's symmetry forbids. Where it makes a site's atoms differ, the largest is given. An NQR line leaves out the hyperfine field of that order, which would split it."], "caution": "Some of these results are doubtful; see the notes after them.", "values": {"sites": {"Y": {"Vzz_1e21_V_per_m2": 1.64, "asymmetry": 0.44}, "Sc": {"Vzz_1e21_V_per_m2": 2.37, "asymmetry": 0.0, "Vzz_axis": "along c", "isotope": "45Sc", "quadrupole_coupling_size_MHz": 12.6, "highest_NQR_line_MHz": 2.7}, "Sn": {"Vzz_1e21_V_per_m2": 14.8, "asymmetry": 0.01}}}, "structure": {"cell": {"a": 7.75, "c": 4.481}, "sites": [["Y", "4g", 0.1709, 0.6709, 0], ["Sc", "2b", 0, 0, 0.5], ["Sn", "4h", 0.3653, 0.8653, 0.5]], "relaxed_in": "r²SCAN", "starting_structure": "a calculated one from the Alexandria database"}, "ground_state": {"method": "r²SCAN", "program": "dft", "energy_above_hull_meV_per_atom": 61, "magnetic_order": "ferromagnetic", "kind_of_order_is_decided_in_this_method": false}, "notes_on_the_results": {"notes": ["At Y and Sn, a coarser mesh of k-points may change the gradient by up to a quarter, or by 0.04 × 10²¹ V/m² where it is small.", "The remaining notes are on the crystal's structure and ground state.", "The magnetic order is undecided, since the lowest states are too close to rank with confidence. DFT often gives a metal weak moments that the real one lacks, so this one's may not be real."]}, "run_times": {"this_property": ["r²SCAN single point with electric field gradients, 2 runs (10 atoms, spin-polarised): 41 s (686 k-points) and 90 s (1,458 k-points) on 16 vCPUs (AMD EPYC)."]}}